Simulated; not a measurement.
{"material": "amorphous Sb₃₀Te₃₈Se₃₂", "family": "selector and phase-change alloys", "design": {"base": "Te", "second": "Sb", "second_percent": 30, "third": "Se", "third_percent": 32, "fourth": null, "fourth_percent": 0}, "nominal_atomic_percent": {"Sb": 30.0, "Se": 32.0, "Te": 38.0}, "method": "A learned potential (a NEP) cooled 6 melts of about 100 atoms (starting temperature 1200 K) at 0.7 K/ps, under 0.3 GPa, and another, PET-MAD, annealed them. r²SCAN+rVV10 then relaxed each glass's atoms and volume at 0 K. The melts were cooled under a load, which was chosen to bring six trial glasses near their measured densities. So fast a quench leaves more disorder than a real glass has, and the composition may really crystallise or unmix. The cells were relaxed in r²SCAN+rVV10 at one k-point, without spin, first by VASP and then more tightly by our DFT code, which moved a cell's atoms by up to 1.55 Å. The density, the neighbours, the spectrum and HSE06's levels are our DFT code's, of the cells as it left them. The moduli, the formation energy and any dielectric constant are VASP's, of the cells as VASP had left them. A cell counts as relaxed if no force is over 0.15 eV/Å. A learned potential proposes how the ions follow a strain or a field, and directions in which it slides are pinned. That can leave one cell's modulus a fifth too high. The moduli are Voigt's averages, an upper bound. Neighbours are counted within 0.4 Å of the sum of their covalent radii but not across four-membered rings, and their means are over the atoms. The mean bond length averages each kind of bond's median. The formation energy is from the elements' crystals and molecules, whose runs had their own cutoff and k-meshes, with no correction. The electrons' responses are plain r²SCAN's. The spectrum is our DFT code's, of independent electrons on a 2×2×2 mesh, with the empty bands raised by HSE06's shift. Tauc's line is fitted where α is 100,000 to 400,000 per cm. The index is at 1550 nm, from that spectrum alone. The index leaves out the defects' absorption, below the Tauc gap or under 0.25 eV in r²SCAN. From that cut up to the foot of the range of Tauc's fit, or to 0.2 eV above the cut if that is higher, ε₂ is capped by a curve of Tauc's form, (1 − cut/E)², which is scaled to meet the spectrum there, so that ε₂ falls to zero with no step. That shape is a choice. The index's standard error holds the cut and the cap still. A nearly gapless cell's index can be a fifth from the others'. In plain r²SCAN the mean gap of the cells is 0.77 eV at Γ, but 0.57 eV on the spectrum's mesh, so a gap at Γ can overstate a cell's band gap.", "check_against_measurements": {"summary": "Against measurements on chalcogenide films and glasses, this method's mean error, and its root-mean-square error in a change, were: density 3% low and 4% (32 cases, and 1 with no value); Young's modulus 14% low and 20% (32 cases); index 7% high and 11% (18 cases); dielectric constant κ 4% high and 24% (8 cases, and 2 with no value); Tauc gap 22% low and 29% (27 cases). Over amorphous materials of all sorts, they were 1% high and 2% for 50 bond lengths, and 1% high and 13% for 53 coordination numbers. Between like materials the Tauc gap did no better than predicting no change. There were too few cases to judge dielectric constant κ. No formation energy or thermal conductivity was compared. The check didn't have the cap on the spectrum, or our DFT code's relaxation, spectra and levels, so the errors with those are untested.", "properties": {"density": {"bar": "met", "least_change_taken_as_resolved": "10%"}, "Young's modulus": {"bar": "missed, with an error in a change of 20%, against a bar of 13% and 44% for predicting no change", "least_change_taken_as_resolved": "22%"}, "refractive index": {"bar": "missed, with an error in a change of 11%, against a bar of 3.5% and 22% for predicting no change", "least_change_taken_as_resolved": "13%"}, "mean bond length": {"bar": "missed, with an error in a change of 2.7% among films, against a bar of 2% and 22% for predicting no change", "least_change_taken_as_resolved": "4%"}, "mean coordination number": {"bar": "missed, with an error in a change of 13% (15% among films), against a bar of 10% and 69% for predicting no change", "least_change_taken_as_resolved": "17%"}}, "failed": {"Tauc gap, between like materials": "an error in a change of 29%, against a bar of 9% and 24% for predicting no change"}}, "caution": "Some of these results are doubtful; see the notes after them.", "density_g_per_cm3": {"mean": 5.519, "standard_error": 0.011, "cells": 5}, "youngs_modulus_gpa": null, "refractive_index": {"mean": 3.929, "standard_error": 0.024, "cells": 5}, "tauc_gap_ev": {"mean": 0.894, "standard_error": 0.012, "cells": 5}, "mean_coordination": {"mean": 2.46, "standard_error": 0.017, "cells": 5}, "mean_bond_length_angstrom": {"mean": 2.737, "standard_error": 0.005, "cells": 5}, "formation_energy_ev_per_atom": {"mean": -0.065, "standard_error": 0.002, "cells": 5}, "reuss_lower_bound_on_youngs_modulus_gpa": null, "neighbours": {"Sb": {"Se": {"number": 2.1, "median_distance_angstrom": 2.639}, "Te": {"number": 1.107, "median_distance_angstrom": 2.902}}, "Se": {"Sb": {"number": 1.969, "median_distance_angstrom": 2.639}, "Te": {"number": 0.138, "median_distance_angstrom": 2.599}}, "Te": {"Sb": {"number": 0.874, "median_distance_angstrom": 2.902}, "Se": {"number": 0.116, "median_distance_angstrom": 2.599}, "Te": {"number": 1.179, "median_distance_angstrom": 2.794}}}, "spectrum": {"note": "Near and below the gap it includes the defect states that so fast a quench leaves. There one cell's transition can dominate, and so coarse a mesh can exaggerate it.", "photon_energy_ev": [0.4, 0.9, 1.4, 1.9, 2.4, 2.9, 3.4, 3.9], "epsilon_2": [0.0, 0.734, 5.678, 11.611, 15.972, 17.104, 16.069, 13.505]}, "each_cells_hse06_gap_between_levels_at_gamma_ev": [0.988, 1.137, 0.987, 1.013, 1.154], "hse06_shift_of_the_spectrum_ev": 0.331, "each_cells_refractive_index": [4.004, 3.888, 3.868, 3.926, 3.958], "notes_on_the_results": {"why_null": "Values of youngs_modulus_gpa and reuss_lower_bound_on_youngs_modulus_gpa that aren't known to be sound are left out.", "remarks": ["1 of the 6 melts ended with crystallites or stacked layers, and is left out.", "Cell 3 gave no response to a field. As VASP had left it, its gap in r²SCAN is under 0.25 eV, which is too narrow for a finite field.", "Cell 4 gave no elastic constants. The learned potential, which proposes the ions' moves, kept sliding into other minima.", "Cell 4 gave no response to a field. As VASP had left it, its gap in r²SCAN is under 0.25 eV on the spectrum's finer mesh, which is too narrow for a finite field, and its response is left out.", "HSE06's highest filled and lowest empty levels at Γ may be a defect's.", "HSE06's shift is how much further apart it puts the six levels on each side of the gap, on average, than r²SCAN does.", "Tauc's line is fitted to the cells' mean r²SCAN spectrum of independent electrons, raised by HSE06's shift, where α is 100,000 to 400,000 cm⁻¹.", "The cells that have a spectrum have a mean density of 5.519 g/cm³.", "The index depends on the place and the shape of its cut. With a linear ramp from 0.2 eV below the cut to 0.2 eV above it, in place of the cap, it would be 3.972."]}, "run_times": ["melt and quench on a learned NEP in LAMMPS, and an anneal on PET-MAD-S 1.6, 6 runs (100 atoms): 874 to 1,027 s each on 4 vCPUs (AMD EPYC).", "r²SCAN+rVV10 relaxation in our DFT code, 5 runs (100 atoms): 112 to 607 s each on 8 vCPUs (AMD EPYC).", "r²SCAN optical spectrum and HSE06 levels in our DFT code, 5 runs (100 atoms): 129 to 232 s each on 16 vCPUs (AMD EPYC, Intel Xeon)."]}